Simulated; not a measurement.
{"formula": "KNa2At3", "space_group": "I4/mmm", "property": "refractive index and optical absorption", "method": {"name": "r²SCAN+rVV10 by independent particles, moved to HSE06's gap, without excitons, local fields, phonons or spin–orbit coupling", "program": "dft", "known_error": "In our tests on 54 crystals with direct gaps over 1.2 eV, it missed the refractive index measured below the gap by 3% on average, while Abbe numbers were about a quarter too high, and absorption near the edge was often only half the measured."}, "notes": ["The onsets rest on HSE06's gap, which is too narrow in such halides, and leave out excitons, which lower a real edge and so take back part of that error. In our tests on five, that gap lay from 1.5 eV under the measured edge of absorption to 0.3 above it.", "The remaining notes are on the crystal's structure and ground state.", "Nearly all the compounds of At from which the hull is built are copies of like elements' compounds, so a missing competing phase is likelier than usual.", "Spin–orbit coupling, left out unless a result names it, is strong in At. In our r²SCAN tests it raised four astatides' formation energies by 0.2 eV per At atom, lowered KAtF₄'s by as much, and narrowed the astatides' gaps by up to 0.9 eV.", "The gap in r²SCAN+rVV10 is typically 20 to 30% too narrow, by our tests.", "With spin–orbit coupling a gap in r²SCAN+rVV10 is usually too narrow, so it needn't be nearer the real one than the gap without."], "caution": "Some of these results are doubtful; see the notes after them.", "values": {"refractive_index_at_long_wavelengths": 1.92, "electronic_permittivity": 3.69, "refractive_index_at_589_nm": 1.99, "birefringence_at_long_wavelengths": 0.001, "birefringence_at_589_nm": 0.002, "abbe_number": 17, "onset_of_direct_absorption_at_1_per_μm_eV": 3.49, "onset_above_band_gap_eV": 0.03, "onset_of_direct_absorption_at_10_per_μm_eV": 4.42, "direct_absorption_at_589_nm_per_μm": 0, "efficiency_of_an_ideal_solar_cell_0.5_μm_thick_by_direct_absorption_percent": 1.3}, "structure": {"cell": {"a": 4.837, "c": 20.273}, "sites": [["K", "2a", 0, 0, 0], ["Na", "4e", 0, 0, 0.3332], ["At", "2b", 0, 0, 0.5], ["At", "4e", 0, 0, 0.1726]], "relaxed_in": "r²SCAN+rVV10", "starting_structure": "a guess, made by putting other elements into another crystal's structure, with its cell estimated from like compounds, by learned potentials and a fit to DFT's volumes"}, "ground_state": {"method": "r²SCAN+rVV10", "program": "dft", "energy_above_hull_meV_per_atom": 22, "magnetic_order": "none"}, "notes_on_the_results": {"notes": ["Every transition is moved up by 0.28 eV, which makes the least direct gap 3.46 eV, as in HSE06. That is also its band gap.", "The transition across r²SCAN+rVV10's least direct gap, at Γ, is allowed: its Kane energy 2|p|²/m is 7.00 eV, as a mean over polarisations (11 across c and 0.00 along c). That is summed over the 2 transitions within about 0.03 eV of the lowest. Another strong transition lies only 0.05 eV higher, and isn't counted.", "The polarisations' onsets lie close together: their spread, from where one reaches 1 per μm to where all do, is 0.04 eV.", "Up to 10 eV, the mean ε₂, smoothed by 0.1 eV, has peaks of 7.1 at 6.2 eV and 5.4 at 8.0 eV.", "Spin–orbit coupling, which is left out, narrows the least direct gap by 0.97 eV, and may move the onsets by as much. The Abbe number would be lower, with the edge so near to blue light. A solar cell's efficiency could be far from this one."]}, "run_times": {"this_property": ["HSE06 single point with band energies (6 atoms, 25 k-points, bands at 2 k-points): 20 s on 16 vCPUs (Intel Xeon).", "r²SCAN+rVV10 single point with independent-particle optics, 2 runs (6 atoms, 64 k-points): 15 s (1 k-point for the optics, 17 empty bands) and 76 s (41 empty bands, k·p interpolation between the k-points) on 4 vCPUs (Intel Xeon).", "Together these used 11 vCPU-minutes."]}}